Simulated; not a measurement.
{"material": "amorphous Zn₀.₆Y₀.₄O₀.₇₃N₀.₃₁ on InGaSb₂", "family": "amorphous insulators on silicon, germanium and other cubic channels", "design": {"channel": "InGaSb2", "host": "Zn", "guest": "Y", "share": 0.4, "nitrogen": 0.3}, "what": "one periodic stack of amorphous Zn₀.₆Y₀.₄O₀.₇₃N₀.₃₁ and InGaSb₂(001), with two interfaces", "formula": "Ga24In24Y40Zn60N34O81Sb40", "method": "A stack is periodic, with two abrupt interfaces on InGaSb₂(001), and has no native oxide, interlayer, hydrogen or fixed charge. Both of the channel's faces end in Ga and In. The insulator has just enough extra anions to take the electrons of the faces' cut bonds. The channel is an unstrained, ordered cell of eight atoms, and not a random alloy. The insulator was melted and quenched between the faces by the learned potential PET-MAD, with every mass set to 25 u, under restraints that keep the channel whole, its back bonds free of anions, the anions apart and the film unpolarised. Then r²SCAN relaxed it for up to about eight steps at one k-point, with the channel's inner planes held, and lined up the two sides by the potentials at their atoms. The insulator's edges are medians over 6 cells of the glass alone, which PET-MAD quenched and r²SCAN relaxed. They are from PBE0 with 1/ε∞ of exact exchange, in one snapshot of PET-MAD's zero-point and 300 K vibrations. The channel's edges are HSE06's at r²SCAN's lattice, with the valence edge raised as spin–orbit coupling raises r²SCAN's. The code is our DFT code, but for the channel's lattice and spin–orbit shift and the glass's ε∞, which are VASP's.", "check_against_measurements": {"summary": "This method failed its check, against internal photoemission from one group on 12 channels and photoemission from seven groups on silicon. Between channels, a change in the insulator's conduction edge over the channel's valence edge was 0.68 eV off (root mean square), where 0.5 was allowed and predicting no change gives 0.70. A change of insulator was 0.69 eV off for electrons, against 0.64, and 0.87 for holes, against 0.92. Without silica, both were about twice as far off as predicting no change. Against internal photoemission, the conduction edges of insulators other than silica lay 0.5 eV too low on silicon, on average, and 0.5 eV too high on germanium. Barriers for holes were 0.7 eV too high on average, and Al₂O₃'s and HfO₂'s on silicon 0.9 to 2.3 eV too high. Nine of the alloy channels weren't compared, SiGe among them. The channel's gap, which the barrier for electrons subtracts, is unchecked, as are the density, the permittivity and the bonds.", "properties": {}}, "caveats": ["The potential feels no long-range field, and it sets where the ions near the interface end up, and so the interface's dipole. Melting eight pairs again in r²SCAN moved their mean barriers by up to 0.7 eV, and the standard errors leave that out.", "A stack has a gap if r²SCAN gives it over 0.3 eV at its one k-point. The others are averaged in, and the mean is unsound if they are the majority.", "By our own rule, a cell is partly crystallised if its cations' strongest Bragg peak is over half a perfect crystal's. Glassy ones have 0.15 to 0.4 of it, and some lie between.", "The hybrid's gaps of these glasses can miss those of real films by about 2 eV either way. Silica's is 9.9 eV against a measured 8.9 (Afanas'ev and Stesmans, 2000)."], "caution": "Some of these results are doubtful; see the notes after them.", "this_stack": {"electron_barrier_ev": 1.424, "hole_barrier_ev": 1.479, "r2scan_gap_at_one_k_point_ev": 0.895}, "mean_of_all_stacks": {"electron_barrier_ev": 1.271, "hole_barrier_ev": 1.633, "percent_with_a_gap": 90.0}, "partly_crystallised": false, "strongest_bragg_peak_of_the_cations": 0.157, "mean_atom_of_the_channel_faces": {"bonds_to_insulator_anions": 2.0, "bonds_to_insulator_cations": 0.438, "bonds_along_the_face": 0.0, "share_with_under_four_bonds": 0.0}, "largest_force_left_ev_angstrom": 0.424, "quench_ps": 14.7, "structure_from_learned_potential": {"lattice_angstrom": [[12.697, 0.0, 0.0], [0.0, 12.697, 0.0], [0.0, 0.0, 37.016]], "sites_fractional": [["Ga", 0.9977, 0.9863, 0.4264], ["In", 0.2751, 0.2835, 0.4259], ["Ga", 0.0062, 0.4781, 0.4319], ["In", 0.2744, 0.8006, 0.438], ["Ga", 0.4888, 0.982, 0.4288], ["In", 0.7919, 0.2863, 0.4376], ["Ga", 0.4707, 0.5056, 0.434], ["In", 0.7813, 0.7959, 0.4352], ["Sb", 0.1205, 0.3766, 0.3825], ["Sb", 0.3899, 0.1289, 0.388], ["Sb", 0.1258, 0.8736, 0.3855], ["Sb", 0.3749, 0.6413, 0.3896], ["Sb", 0.6196, 0.3827, 0.3947], ["Sb", 0.8855, 0.133, 0.3898], ["Sb", 0.6244, 0.8749, 0.386], ["Sb", 0.887, 0.6276, 0.3947], ["Ga", 0.0002, 0.2486, 0.3429], ["In", 0.2553, 0.0064, 0.3436], ["Ga", 0.0009, 0.7452, 0.3456], ["In", 0.2562, 0.5093, 0.3432], ["Ga", 0.5091, 0.256, 0.346], ["In", 0.7535, 0.0057, 0.3439], ["Ga", 0.5018, 0.7507, 0.3443], ["In", 0.7512, 0.5034, 0.3472], ["Sb", 0.1164, 0.125, 0.3001], ["Sb", 0.3836, 0.375, 0.3001], ["Sb", 0.1164, 0.625, 0.3001], ["Sb", 0.3836, 0.875, 0.3001], ["Sb", 0.6164, 0.125, 0.3001], ["Sb", 0.8836, 0.375, 0.3001], ["Sb", 0.6164, 0.625, 0.3001], ["Sb", 0.8836, 0.875, 0.3001], ["Ga", 0.0, 0.0, 0.2573], ["In", 0.25, 0.25, 0.2573], ["Ga", 0.0, 0.5, 0.2573], ["In", 0.25, 0.75, 0.2573], ["Ga", 0.5, 0.0, 0.2573], ["In", 0.75, 0.25, 0.2573], ["Ga", 0.5, 0.5, 0.2573], ["In", 0.75, 0.75, 0.2573], ["Sb", 0.1164, 0.375, 0.2144], ["Sb", 0.3836, 0.125, 0.2144], ["Sb", 0.1164, 0.875, 0.2144], ["Sb", 0.3836, 0.625, 0.2144], ["Sb", 0.6164, 0.375, 0.2144], ["Sb", 0.8836, 0.125, 0.2144], ["Sb", 0.6164, 0.875, 0.2144], ["Sb", 0.8836, 0.625, 0.2144], ["Ga", 0.0, 0.25, 0.1715], ["In", 0.25, 0.0, 0.1715], ["Ga", 0.0, 0.75, 0.1715], ["In", 0.25, 0.5, 0.1715], ["Ga", 0.5, 0.25, 0.1715], ["In", 0.75, 0.0, 0.1715], ["Ga", 0.5, 0.75, 0.1715], ["In", 0.75, 0.5, 0.1715], ["Sb", 0.1164, 0.125, 0.1286], ["Sb", 0.3836, 0.375, 0.1286], ["Sb", 0.1164, 0.625, 0.1286], ["Sb", 0.3836, 0.875, 0.1286], ["Sb", 0.6164, 0.125, 0.1286], ["Sb", 0.8836, 0.375, 0.1286], ["Sb", 0.6164, 0.625, 0.1286], ["Sb", 0.8836, 0.875, 0.1286], ["Ga", 0.9982, 0.0032, 0.0856], ["In", 0.2531, 0.2465, 0.0854], ["Ga", 0.9984, 0.4985, 0.0851], ["In", 0.2437, 0.7564, 0.0838], ["Ga", 0.5047, 0.9951, 0.0864], ["In", 0.7537, 0.2481, 0.0826], ["Ga", 0.4984, 0.5031, 0.0871], ["In", 0.7512, 0.7493, 0.0856], ["Sb", 0.1209, 0.3756, 0.0433], ["Sb", 0.3916, 0.1193, 0.0433], ["Sb", 0.1089, 0.8856, 0.0397], ["Sb", 0.3808, 0.6228, 0.0429], ["Sb", 0.6215, 0.3935, 0.0427], ["Sb", 0.8962, 0.1212, 0.0352], ["Sb", 0.6269, 0.8798, 0.0413], ["Sb", 0.8775, 0.6223, 0.0406], ["Ga", 0.0355, 0.2484, 0.9938], ["In", 0.2229, 0.0465, 0.0001], ["Ga", 0.9888, 0.7468, 0.9978], ["In", 0.2905, 0.456, 0.002], ["Ga", 0.4933, 0.266, 0.0062], ["In", 0.8011, 0.9489, 0.9962], ["Ga", 0.5092, 0.7457, 0.0038], ["In", 0.7059, 0.5618, 0.9935], ["Y", 0.0056, 0.8253, 0.9173], ["N", 0.0354, 0.3405, 0.7268], ["N", 0.5532, 0.8413, 0.6185], ["Y", 0.3458, 0.1787, 0.5586], ["Zn", 0.3218, 0.9891, 0.8144], ["Y", 0.2529, 0.7176, 0.5429], ["Zn", 0.1649, 0.1082, 0.4927], ["N", 0.9533, 0.7985, 0.7053], ["O", 0.1785, 0.8289, 0.9002], ["Zn", 0.8146, 0.7443, 0.6974], ["Y", 0.7904, 0.9509, 0.8287], ["O", 0.4966, 0.4403, 0.8179], ["O", 0.6743, 0.6, 0.6114], ["O", 0.4181, 0.6528, 0.8561], ["O", 0.5354, 0.4696, 0.5507], ["Y", 0.5354, 0.1129, 0.8113], ["O", 0.3019, 0.8203, 0.8237], ["Zn", 0.1229, 0.0062, 0.6305], ["N", 0.9621, 0.4604, 0.8845], ["O", 0.4768, 0.8491, 0.7688], ["Zn", 0.4016, 0.9581, 0.6164], ["Y", 0.959, 0.3777, 0.6696], ["O", 0.7992, 0.1732, 0.7471], ["Zn", 0.9837, 0.3222, 0.9059], ["Zn", 0.9447, 0.6523, 0.8639], ["Zn", 0.3761, 0.3784, 0.6377], ["Y", 0.478, 0.6856, 0.9147], ["Zn", 0.4252, 0.3257, 0.4887], ["Zn", 0.6527, 0.5132, 0.9081], ["Y", 0.8225, 0.4479, 0.8401], ["N", 0.4733, 0.4616, 0.9036], ["O", 0.8448, 0.2454, 0.6669], ["N", 0.3758, 0.2205, 0.8075], ["O", 0.6102, 0.4685, 0.6769], ["O", 0.4245, 0.8057, 0.9677], ["Zn", 0.6882, 0.7565, 0.6123], ["O", 0.5904, 0.6643, 0.973], ["Y", 0.0444, 0.8545, 0.4955], ["N", 0.7562, 0.2517, 0.4924], ["N", 0.2877, 0.274, 0.6621], ["Zn", 0.4326, 0.5463, 0.5199], ["Zn", 0.7183, 0.5518, 0.7014], ["O", 0.8606, 0.1918, 0.5748], ["O", 0.7376, 0.9769, 0.9448], ["Y", 0.942, 0.1847, 0.8313], ["Y", 0.5187, 0.7635, 0.4866], ["O", 0.662, 0.9994, 0.7913], ["Y", 0.6197, 0.9599, 0.5713], ["O", 0.1515, 0.179, 0.9706], ["O", 0.9166, 0.8832, 0.4496], ["O", 0.0195, 0.9899, 0.9308], ["N", 0.5049, 0.0504, 0.9224], ["N", 0.6976, 0.0682, 0.5324], ["O", 0.3019, 0.6496, 0.9216], ["Zn", 0.7081, 0.174, 0.5712], ["Y", 0.7156, 0.3461, 0.6506], ["O", 0.3236, 0.8567, 0.5855], ["O", 0.5123, 0.586, 0.4738], ["O", 0.775, 0.5196, 0.5289], ["O", 0.4625, 0.9817, 0.8359], ["Zn", 0.7012, 0.2252, 0.8766], ["O", 0.933, 0.7342, 0.5163], ["O", 0.6186, 0.6957, 0.8002], ["O", 0.4673, 0.0638, 0.5852], ["Zn", 0.8044, 0.8267, 0.518], ["O", 0.2241, 0.1924, 0.7323], ["O", 0.0006, 0.4167, 0.5464], ["Zn", 0.0785, 0.2193, 0.7541], ["Y", 0.9454, 0.8379, 0.5786], ["N", 0.2765, 0.9847, 0.7618], ["O", 0.0902, 0.8298, 0.7824], ["O", 0.6421, 0.2799, 0.5998], ["O", 0.8376, 0.0214, 0.6813], ["Zn", 0.4782, 0.7952, 0.6583], ["Zn", 0.4087, 0.341, 0.78], ["Zn", 0.173, 0.0367, 0.7211], ["O", 0.7548, 0.8256, 0.5703], ["Zn", 0.3295, 0.1392, 0.7655], ["Zn", 0.4879, 0.3601, 0.9415], ["Y", 0.1042, 0.0041, 0.8005], ["N", 0.3629, 0.4116, 0.4537], ["Y", 0.4388, 0.9602, 0.7228], ["O", 0.6937, 0.3846, 0.872], ["Zn", 0.0617, 0.6786, 0.799], ["N", 0.4819, 0.2383, 0.522], ["Zn", 0.7659, 0.3857, 0.5106], ["O", 0.2016, 0.7657, 0.4884], ["Zn", 0.3937, 0.5015, 0.8529], ["N", 0.0109, 0.1854, 0.8879], ["N", 0.3839, 0.331, 0.9799], ["N", 0.7086, 0.6796, 0.7265], ["O", 0.0396, 0.1739, 0.5252], ["Y", 0.0601, 0.3294, 0.4983], ["Zn", 0.539, 0.3654, 0.8626], ["Y", 0.7472, 0.8053, 0.913], ["N", 0.9825, 0.961, 0.6216], ["Zn", 0.3006, 0.1213, 0.6666], ["O", 0.8224, 0.8269, 0.7827], ["O", 0.2884, 0.2198, 0.9019], ["O", 0.1154, 0.8406, 0.5529], ["Zn", 0.8397, 0.568, 0.618], ["Zn", 0.54, 0.9554, 0.8834], ["O", 0.268, 0.9724, 0.9512], ["O", 0.4894, 0.1097, 0.7515], ["N", 0.3932, 0.7874, 0.6972], ["N", 0.0908, 0.7092, 0.9632], ["Zn", 0.2449, 0.4924, 0.4736], ["Zn", 0.9579, 0.8461, 0.7543], ["Y", 0.242, 0.3552, 0.7137], ["O", 0.547, 0.0545, 0.4686], ["Y", 0.2481, 0.7057, 0.8649], ["Zn", 0.5257, 0.3605, 0.7086], ["Zn", 0.9498, 0.896, 0.6667], ["O", 0.8883, 0.8266, 0.9714], ["O", 0.6293, 0.3332, 0.7506], ["O", 0.755, 0.1915, 0.9257], ["O", 0.8475, 0.4191, 0.6189], ["Zn", 0.9356, 0.334, 0.5851], ["O", 0.438, 0.0402, 0.6625], ["N", 0.4657, 0.6866, 0.54], ["Y", 0.875, 0.0638, 0.9093], ["O", 0.2141, 0.307, 0.5551], ["Zn", 0.1029, 0.2, 0.573], ["O", 0.9277, 0.3772, 0.4581], ["Y", 0.235, 0.2382, 0.8415], ["Y", 0.8747, 0.106, 0.5222], ["O", 0.0341, 0.0618, 0.7439], ["O", 0.2837, 0.045, 0.5212], ["Zn", 0.3253, 0.4907, 0.9199], ["Zn", 0.2602, 0.8534, 0.6809], ["N", 0.6436, 0.6613, 0.8958], ["N", 0.2418, 0.4489, 0.8417], ["O", 0.65, 0.8689, 0.8643], ["O", 0.1963, 0.7408, 0.7106], ["N", 0.3998, 0.5292, 0.648], ["Y", 0.0569, 0.6488, 0.704], ["O", 0.1947, 0.2468, 0.4735], ["Zn", 0.0252, 0.464, 0.7519], ["O", 0.8223, 0.624, 0.8355], ["N", 0.1857, 0.5887, 0.5865], ["N", 0.2129, 0.9948, 0.6726], ["N", 0.2199, 0.042, 0.8532], ["Y", 0.8189, 0.6487, 0.7758], ["Zn", 0.6738, 0.6715, 0.8468], ["Y", 0.6963, 0.9427, 0.6609], ["Y", 0.6323, 0.5974, 0.552], ["Y", 0.6492, 0.8422, 0.7585], ["Zn", 0.465, 0.7915, 0.5753], ["O", 0.4262, 0.2822, 0.6015], ["N", 0.0305, 0.2536, 0.6201], ["O", 0.1903, 0.5181, 0.7015], ["O", 0.5158, 0.9013, 0.5287], ["Zn", 0.8982, 0.0867, 0.7231], ["N", 0.9917, 0.602, 0.7612], ["O", 0.7849, 0.8009, 0.6496], ["Zn", 0.1297, 0.5717, 0.9522], ["O", 0.9414, 0.3011, 0.9612], ["O", 0.9466, 0.0177, 0.8172], ["Zn", 0.1641, 0.2667, 0.6369], ["Zn", 0.1003, 0.495, 0.8611], ["Zn", 0.2894, 0.9281, 0.8782], ["N", 0.208, 0.4478, 0.9492], ["Zn", 0.2027, 0.4542, 0.5596], ["Y", 0.2497, 0.7907, 0.9522], ["Y", 0.6425, 0.1414, 0.7277], ["Y", 0.8916, 0.1219, 0.6298], ["Zn", 0.875, 0.5353, 0.921], ["Y", 0.5804, 0.5001, 0.7729], ["N", 0.4076, 0.8832, 0.4569], ["Zn", 0.2181, 0.9555, 0.5615], ["Y", 0.3329, 0.6046, 0.7085], ["O", 0.9345, 0.6472, 0.5873], ["Zn", 0.6346, 0.1019, 0.9406], ["O", 0.8159, 0.4367, 0.6996], ["N", 0.4095, 0.4277, 0.7364], ["Zn", 0.2983, 0.5725, 0.6168], ["N", 0.0871, 0.6511, 0.8487], ["O", 0.9873, 0.559, 0.6565], ["O", 0.1036, 0.1889, 0.8054], ["Zn", 0.4089, 0.9804, 0.4998], ["O", 0.8824, 0.3278, 0.8064], ["O", 0.5915, 0.2394, 0.6806], ["O", 0.5481, 0.2115, 0.8646], ["N", 0.7555, 0.477, 0.9471], ["Zn", 0.2605, 0.5271, 0.7992], ["O", 0.7891, 0.1149, 0.8563], ["Y", 0.2615, 0.8018, 0.7644], ["O", 0.8869, 0.69, 0.9106], ["O", 0.8668, 0.8985, 0.8847], ["O", 0.9168, 0.9413, 0.5317], ["O", 0.4112, 0.8436, 0.8938], ["Zn", 0.4282, 0.1597, 0.8984], ["O", 0.0753, 0.0102, 0.4687], ["O", 0.2033, 0.0851, 0.5912], ["O", 0.0947, 0.4965, 0.4734], ["O", 0.5898, 0.2545, 0.9664], ["Y", 0.1442, 0.0895, 0.9108], ["Y", 0.9364, 0.5737, 0.5327], ["Zn", 0.0628, 0.5895, 0.6143], ["Y", 0.4805, 0.7989, 0.8264], ["Zn", 0.2577, 0.293, 0.9483], ["Y", 0.5284, 0.1643, 0.6294], ["O", 0.6867, 0.0636, 0.619], ["Zn", 0.613, 0.179, 0.5013], ["O", 0.2796, 0.5426, 0.5215], ["Zn", 0.5314, 0.3257, 0.5631], ["O", 0.6173, 0.9602, 0.7127], ["Y", 0.8074, 0.3435, 0.7521], ["O", 0.3015, 0.6301, 0.7688], ["Zn", 0.6482, 0.9651, 0.4937], ["O", 0.7466, 0.4893, 0.7843], ["Y", 0.7676, 0.3112, 0.9656], ["Zn", 0.546, 0.5523, 0.6385], ["N", 0.6917, 0.8171, 0.4838], ["Zn", 0.4239, 0.948, 0.9464]]}, "structure_after_r2scan": {"lattice_angstrom": [[12.697, 0.0, 0.0], [0.0, 12.697, 0.0], [0.0, 0.0, 37.016]], "sites_fractional": [["Ga", 0.9888, 0.9821, 0.4242], ["In", 0.2673, 0.2791, 0.4251], ["Ga", 0.9977, 0.4732, 0.4325], ["In", 0.2661, 0.7995, 0.4348], ["Ga", 0.4876, 0.9838, 0.4273], ["In", 0.7833, 0.2807, 0.4381], ["Ga", 0.4633, 0.5029, 0.4342], ["In", 0.7695, 0.793, 0.4346], ["Sb", 0.1155, 0.3776, 0.3823], ["Sb", 0.3875, 0.13, 0.3872], ["Sb", 0.119, 0.873, 0.3831], ["Sb", 0.373, 0.6398, 0.3888], ["Sb", 0.6154, 0.3813, 0.395], ["Sb", 0.8821, 0.1337, 0.3895], ["Sb", 0.6204, 0.8753, 0.3844], ["Sb", 0.8833, 0.6269, 0.3957], ["Ga", 0.9988, 0.2478, 0.3427], ["In", 0.2537, 0.0054, 0.3435], ["Ga", 0.9972, 0.7416, 0.3452], ["In", 0.2539, 0.5075, 0.3432], ["Ga", 0.5079, 0.2556, 0.3457], ["In", 0.7528, 0.0057, 0.3438], ["Ga", 0.5002, 0.7491, 0.3436], ["In", 0.7497, 0.5025, 0.3481], ["Sb", 0.1164, 0.125, 0.3001], ["Sb", 0.3836, 0.375, 0.3001], ["Sb", 0.1164, 0.625, 0.3001], ["Sb", 0.3836, 0.875, 0.3001], ["Sb", 0.6164, 0.125, 0.3001], ["Sb", 0.8836, 0.375, 0.3001], ["Sb", 0.6164, 0.625, 0.3001], ["Sb", 0.8836, 0.875, 0.3001], ["Ga", 0.0, 0.0, 0.2573], ["In", 0.25, 0.25, 0.2573], ["Ga", 0.0, 0.5, 0.2573], ["In", 0.25, 0.75, 0.2573], ["Ga", 0.5, 0.0, 0.2573], ["In", 0.75, 0.25, 0.2573], ["Ga", 0.5, 0.5, 0.2573], ["In", 0.75, 0.75, 0.2573], ["Sb", 0.1164, 0.375, 0.2144], ["Sb", 0.3836, 0.125, 0.2144], ["Sb", 0.1164, 0.875, 0.2144], ["Sb", 0.3836, 0.625, 0.2144], ["Sb", 0.6164, 0.375, 0.2144], ["Sb", 0.8836, 0.125, 0.2144], ["Sb", 0.6164, 0.875, 0.2144], ["Sb", 0.8836, 0.625, 0.2144], ["Ga", 0.0, 0.25, 0.1715], ["In", 0.25, 0.0, 0.1715], ["Ga", 0.0, 0.75, 0.1715], ["In", 0.25, 0.5, 0.1715], ["Ga", 0.5, 0.25, 0.1715], ["In", 0.75, 0.0, 0.1715], ["Ga", 0.5, 0.75, 0.1715], ["In", 0.75, 0.5, 0.1715], ["Sb", 0.1164, 0.125, 0.1286], ["Sb", 0.3836, 0.375, 0.1286], ["Sb", 0.1164, 0.625, 0.1286], ["Sb", 0.3836, 0.875, 0.1286], ["Sb", 0.6164, 0.125, 0.1286], ["Sb", 0.8836, 0.375, 0.1286], ["Sb", 0.6164, 0.625, 0.1286], ["Sb", 0.8836, 0.875, 0.1286], ["Ga", 0.9983, 0.0033, 0.0848], ["In", 0.2516, 0.2474, 0.0855], ["Ga", 0.9967, 0.4995, 0.0845], ["In", 0.2438, 0.7562, 0.0835], ["Ga", 0.5043, 0.9952, 0.0856], ["In", 0.7532, 0.249, 0.0824], ["Ga", 0.4973, 0.5046, 0.087], ["In", 0.75, 0.7504, 0.085], ["Sb", 0.1157, 0.372, 0.0421], ["Sb", 0.3896, 0.1203, 0.0425], ["Sb", 0.1105, 0.886, 0.0384], ["Sb", 0.3777, 0.6212, 0.0419], ["Sb", 0.6198, 0.3931, 0.0425], ["Sb", 0.8925, 0.1215, 0.0342], ["Sb", 0.624, 0.8791, 0.0395], ["Sb", 0.8758, 0.6227, 0.0394], ["Ga", 0.0309, 0.2438, 0.9912], ["In", 0.2242, 0.0476, 0.9977], ["Ga", 0.9868, 0.7504, 0.9967], ["In", 0.2852, 0.4528, 0.0016], ["Ga", 0.4912, 0.2664, 0.005], ["In", 0.7961, 0.9516, 0.9938], ["Ga", 0.5042, 0.7448, 0.0022], ["In", 0.7022, 0.5586, 0.993], ["Y", 0.0008, 0.8289, 0.9167], ["N", 0.0547, 0.3397, 0.7245], ["N", 0.5521, 0.8366, 0.6134], ["Y", 0.3297, 0.1849, 0.5574], ["Zn", 0.3242, 0.0039, 0.8124], ["Y", 0.2451, 0.7119, 0.54], ["Zn", 0.1515, 0.1026, 0.4905], ["N", 0.9435, 0.7838, 0.7037], ["O", 0.1744, 0.8306, 0.8992], ["Zn", 0.8014, 0.7335, 0.6961], ["Y", 0.787, 0.9533, 0.8243], ["O", 0.4854, 0.4464, 0.8178], ["O", 0.6677, 0.5944, 0.6071], ["O", 0.4106, 0.6531, 0.8555], ["O", 0.5337, 0.4741, 0.5496], ["Y", 0.5363, 0.1367, 0.8065], ["O", 0.2928, 0.8205, 0.8247], ["Zn", 0.1067, 0.991, 0.6277], ["N", 0.955, 0.4611, 0.8825], ["O", 0.4644, 0.839, 0.7678], ["Zn", 0.3272, 0.9829, 0.6215], ["Y", 0.9487, 0.374, 0.6729], ["O", 0.8116, 0.1692, 0.7452], ["Zn", 0.98, 0.3214, 0.9027], ["Zn", 0.9406, 0.6533, 0.8621], ["Zn", 0.3656, 0.3896, 0.6358], ["Y", 0.4739, 0.6885, 0.9145], ["Zn", 0.4171, 0.3261, 0.4885], ["Zn", 0.6474, 0.5215, 0.9089], ["Y", 0.8153, 0.4502, 0.8398], ["N", 0.4724, 0.4675, 0.9035], ["O", 0.8432, 0.2373, 0.6661], ["N", 0.3687, 0.2224, 0.8032], ["O", 0.6062, 0.4628, 0.6731], ["O", 0.4226, 0.8056, 0.9651], ["Zn", 0.6827, 0.7535, 0.6095], ["O", 0.584, 0.6586, 0.9728], ["Y", 0.0348, 0.8482, 0.4927], ["N", 0.7486, 0.2435, 0.4929], ["N", 0.2773, 0.2893, 0.661], ["Zn", 0.4242, 0.5454, 0.521], ["Zn", 0.7042, 0.5405, 0.703], ["O", 0.847, 0.1824, 0.5769], ["O", 0.7364, 0.9791, 0.9418], ["Y", 0.938, 0.1856, 0.8256], ["Y", 0.501, 0.7645, 0.4851], ["O", 0.6653, 0.0034, 0.783], ["Y", 0.5604, 0.9786, 0.5723], ["O", 0.1493, 0.1781, 0.9682], ["O", 0.9056, 0.8808, 0.4468], ["O", 0.0152, 0.9951, 0.9281], ["N", 0.503, 0.0541, 0.9192], ["N", 0.6783, 0.0611, 0.536], ["O", 0.2975, 0.6524, 0.922], ["Zn", 0.694, 0.165, 0.576], ["Y", 0.7101, 0.3355, 0.6513], ["O", 0.3099, 0.8578, 0.5853], ["O", 0.5016, 0.5851, 0.4736], ["O", 0.7692, 0.5156, 0.5268], ["O", 0.4664, 0.9898, 0.8309], ["Zn", 0.6955, 0.2255, 0.8742], ["O", 0.9283, 0.7247, 0.5122], ["O", 0.6047, 0.6999, 0.8011], ["O", 0.4258, 0.07, 0.5913], ["Zn", 0.7925, 0.816, 0.5155], ["O", 0.2313, 0.1792, 0.7241], ["O", 0.9775, 0.4034, 0.5452], ["Zn", 0.0791, 0.207, 0.7476], ["Y", 0.9361, 0.8205, 0.575], ["N", 0.2707, 0.9786, 0.7597], ["O", 0.0844, 0.8242, 0.7806], ["O", 0.6277, 0.2798, 0.6015], ["O", 0.8247, 0.0156, 0.6794], ["Zn", 0.4709, 0.7991, 0.6522], ["Zn", 0.4194, 0.3449, 0.7793], ["Zn", 0.176, 0.0176, 0.717], ["O", 0.7592, 0.7763, 0.5655], ["Zn", 0.3312, 0.1365, 0.7612], ["Zn", 0.4872, 0.3622, 0.9408], ["Y", 0.1028, 0.9988, 0.7979], ["N", 0.3533, 0.4083, 0.4523], ["Y", 0.4326, 0.9552, 0.7204], ["O", 0.6904, 0.3855, 0.8712], ["Zn", 0.0548, 0.6739, 0.7972], ["N", 0.472, 0.2383, 0.5225], ["Zn", 0.76, 0.3783, 0.5112], ["O", 0.1956, 0.7619, 0.485], ["Zn", 0.3826, 0.5005, 0.8548], ["N", 0.0106, 0.1871, 0.8821], ["N", 0.3813, 0.3307, 0.9783], ["N", 0.6927, 0.6731, 0.7262], ["O", 0.025, 0.1621, 0.5239], ["Y", 0.0501, 0.3197, 0.4992], ["Zn", 0.538, 0.374, 0.8616], ["Y", 0.7437, 0.8139, 0.9099], ["N", 0.9675, 0.946, 0.6194], ["Zn", 0.2918, 0.138, 0.6746], ["O", 0.8138, 0.819, 0.7802], ["O", 0.2837, 0.2219, 0.8989], ["O", 0.1065, 0.8349, 0.5493], ["Zn", 0.8214, 0.5581, 0.6097], ["Zn", 0.5401, 0.9672, 0.8785], ["O", 0.2664, 0.9744, 0.949], ["O", 0.4817, 0.0951, 0.7494], ["N", 0.3902, 0.7849, 0.6917], ["N", 0.0858, 0.7103, 0.9613], ["Zn", 0.233, 0.4856, 0.4729], ["Zn", 0.9526, 0.8364, 0.7523], ["Y", 0.2396, 0.3595, 0.7149], ["O", 0.5442, 0.0531, 0.4674], ["Y", 0.2408, 0.7031, 0.8653], ["Zn", 0.5193, 0.3531, 0.7073], ["Zn", 0.9331, 0.8788, 0.6641], ["O", 0.8877, 0.8314, 0.9701], ["O", 0.6214, 0.2541, 0.7683], ["O", 0.7526, 0.1931, 0.9226], ["O", 0.8411, 0.4151, 0.6211], ["Zn", 0.9252, 0.3285, 0.5868], ["O", 0.4233, 0.058, 0.669], ["N", 0.4404, 0.691, 0.5381], ["Y", 0.8728, 0.068, 0.9052], ["O", 0.1943, 0.3049, 0.5508], ["Zn", 0.088, 0.1901, 0.5718], ["O", 0.9184, 0.371, 0.4565], ["Y", 0.2284, 0.2392, 0.8382], ["Y", 0.8557, 0.0977, 0.5243], ["O", 0.0383, 0.0542, 0.7371], ["O", 0.2731, 0.0476, 0.5191], ["Zn", 0.3257, 0.4941, 0.9216], ["Zn", 0.2524, 0.8425, 0.6792], ["N", 0.6391, 0.6695, 0.8953], ["N", 0.2353, 0.4476, 0.8382], ["O", 0.6486, 0.8747, 0.8595], ["O", 0.1963, 0.7374, 0.7129], ["N", 0.3978, 0.5379, 0.6455], ["Y", 0.0579, 0.6388, 0.7053], ["O", 0.1803, 0.2409, 0.4707], ["Zn", 0.0156, 0.4492, 0.7544], ["O", 0.8163, 0.6236, 0.8329], ["N", 0.1772, 0.5853, 0.5849], ["N", 0.2144, 0.9858, 0.6644], ["N", 0.2153, 0.0432, 0.8498], ["Y", 0.8105, 0.6405, 0.7733], ["Zn", 0.6733, 0.6782, 0.8466], ["Y", 0.6839, 0.9385, 0.6576], ["Y", 0.6332, 0.6046, 0.5476], ["Y", 0.6395, 0.8356, 0.7575], ["Zn", 0.4477, 0.7835, 0.5772], ["O", 0.4118, 0.2902, 0.5999], ["N", 0.0249, 0.2449, 0.6186], ["O", 0.2001, 0.5215, 0.7029], ["O", 0.4958, 0.9054, 0.5248], ["Zn", 0.8992, 0.0786, 0.7193], ["N", 0.9829, 0.5907, 0.7607], ["O", 0.7757, 0.7967, 0.6485], ["Zn", 0.1272, 0.5725, 0.9514], ["O", 0.9393, 0.297, 0.9577], ["O", 0.9417, 0.0181, 0.8111], ["Zn", 0.1558, 0.2712, 0.6357], ["Zn", 0.0944, 0.4935, 0.8587], ["Zn", 0.282, 0.9248, 0.8738], ["N", 0.2053, 0.4478, 0.9481], ["Zn", 0.1973, 0.4514, 0.5591], ["Y", 0.2443, 0.7939, 0.9521], ["Y", 0.6511, 0.1138, 0.732], ["Y", 0.8929, 0.116, 0.6299], ["Zn", 0.8726, 0.54, 0.92], ["Y", 0.5482, 0.548, 0.7771], ["N", 0.3987, 0.8856, 0.4525], ["Zn", 0.2089, 0.9504, 0.5569], ["Y", 0.3422, 0.6071, 0.7058], ["O", 0.9335, 0.6302, 0.5852], ["Zn", 0.6313, 0.105, 0.9388], ["O", 0.8013, 0.4207, 0.7044], ["N", 0.4237, 0.4333, 0.7356], ["Zn", 0.2928, 0.578, 0.6146], ["N", 0.0831, 0.6487, 0.8468], ["O", 0.9954, 0.5442, 0.6591], ["O", 0.1005, 0.185, 0.8], ["Zn", 0.3899, 0.9815, 0.4948], ["O", 0.878, 0.3365, 0.8035], ["O", 0.5897, 0.2378, 0.6845], ["O", 0.5412, 0.2192, 0.8626], ["N", 0.7528, 0.4791, 0.9456], ["Zn", 0.2699, 0.5289, 0.7973], ["O", 0.7855, 0.1185, 0.8516], ["Y", 0.2669, 0.7981, 0.7657], ["O", 0.8817, 0.6951, 0.908], ["O", 0.8651, 0.9032, 0.8811], ["O", 0.9012, 0.9311, 0.5298], ["O", 0.4123, 0.848, 0.8906], ["Zn", 0.4243, 0.1637, 0.8962], ["O", 0.0711, 0.001, 0.4653], ["O", 0.1894, 0.0757, 0.5887], ["O", 0.0807, 0.4923, 0.4753], ["O", 0.5887, 0.2554, 0.9653], ["Y", 0.1427, 0.0914, 0.9081], ["Y", 0.9338, 0.5642, 0.5285], ["Zn", 0.0557, 0.576, 0.6144], ["Y", 0.4715, 0.8045, 0.8277], ["Zn", 0.2546, 0.2928, 0.9466], ["Y", 0.506, 0.1722, 0.6336], ["O", 0.6495, 0.0656, 0.6197], ["Zn", 0.6038, 0.1739, 0.5029], ["O", 0.2709, 0.5353, 0.5201], ["Zn", 0.5232, 0.3299, 0.5634], ["O", 0.6091, 0.9418, 0.71], ["Y", 0.7715, 0.3318, 0.7571], ["O", 0.3359, 0.627, 0.7686], ["Zn", 0.6344, 0.9583, 0.4966], ["O", 0.7114, 0.4901, 0.7826], ["Y", 0.7659, 0.3127, 0.9627], ["Zn", 0.5443, 0.5468, 0.6344], ["N", 0.6762, 0.8104, 0.4826], ["Zn", 0.4217, 0.9465, 0.9411]]}, "definitions": "The barrier for holes is the channel's valence edge less the insulator's, and that for electrons is the insulator's conduction edge less the channel's. By our own rule, the glass's valence edge passes over one filled level for every 20 anions, which in oxides usually puts it 0.2 to 0.7 eV under the highest, and with nitrogen can put it further. Its conduction edge passes over up to as many empty levels that are spread over fewer than ten atoms.", "notes_on_the_results": {"caveats": ["The channel has next to no gap in this calculation, and any that the real one has would lower the barrier for electrons."]}, "run_times": ["r²SCAN and HSE06 on the channel's crystal in our DFT code (8 atoms): 296 s on 16 vCPUs (Intel Xeon).", "melt, quench and vibrations of the glass with PET-MAD, 6 runs (123 atoms): 1,977 to 2,168 s each on 4 vCPUs (AMD EPYC).", "r²SCAN relaxation of the glass in our DFT code, 6 runs (123 atoms): 264 to 747 s each on 16 vCPUs (AMD EPYC, Intel Xeon).", "levels of the glass in our DFT code, once with HSE06 and twice with dielectric-dependent PBE0, 6 runs (123 atoms): 520 to 1,004 s each on 16 vCPUs (AMD EPYC, Intel Xeon).", "melt and quench of the insulator on the channel with PET-MAD, 10 runs (303 atoms): 586 to 1,377 s each on 16 vCPUs (AMD EPYC, Intel Xeon).", "r²SCAN relaxation of the stack in our DFT code, 10 runs (303 atoms): 472 to 1,339 s each on 16 vCPUs (AMD EPYC, Intel Xeon)."]}